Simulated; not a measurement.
{"title": "Cd dissolved in TaSi₂", "series": ["Cd in silicides, between the sites", "Cd in silicides, on a metal's site", "Cd in silicides, on a non-metal's site", "Guests in TaSi₂, between the sites", "Guests in TaSi₂, on the Si site", "Guests in TaSi₂, on the Ta site"], "method": "Plane-wave PAW DFT in our DFT code, in a neutral periodic cell of the ideal crystal, of fixed size, at 0 K, with no zero-point energy or spin–orbit coupling. The learned potential PET-OMat-S 1.0 proposed starting structures, and gives none of the values. r²SCAN relaxed them with quicker settings: a 2×2×2 k-mesh, a smearing of 0.2 eV, coarser grids, larger cores for a host's late metals, and plane waves that fade out around 390 eV. r²SCAN's energies are single points at those structures, on a 5×5×5 mesh (interpolated from a coarser one) with that cutoff at 390 eV and a search for lower electronic and magnetic states, and are extrapolated from a smearing of 0.1 eV to none. PBEsol, RPBE and optB86b-vdW gave single points on the coarse mesh, with spin only where r²SCAN has moments and with those structures stretched to each one's own lattice, and take r²SCAN's correction for the mesh. Tantalum has 13 valence electrons.", "definitions": "A solution energy is that of putting one guest atom in the crystal, and is positive where that costs energy. The guest comes from hexagonal close-packed Cd. A removed host atom goes to a reservoir at either of two limits. Each is where the host meets that pure element (body-centred cubic Ta; diamond-cubic Si) or, if that comes first, where the other element's vacancies cost nothing. Each method has its own limits, which are named as in r²SCAN. These are outer bounds, which ignore antisites, the host's other compounds and any that the guest would form. A relaxation volume is by how much the defect would swell the crystal at a fixed shape (which the bulk modulus also assumes), from the cell's pressure. The strain energy is roughly what that swelling would take off the solution energy, and hasn't been taken off. A route's highest saddle includes the making of any vacancy, and so is its activation energy in equilibrium, along its easiest direction. Routes and sites that aren't listed aren't compared, and may be lower.", "known_errors": "These solution energies haven't been checked against measurements. Interstitials' barriers in compounds haven't been checked against measurements. In compounds, activation energies were on average 51% off the measured ones, and 9 of 10 were too high. That misses our mark for the values. In tests, a final mesh 1.6 times as dense moved 9 solution energies by 0.03 eV on average (0.9% of their size, and 0.06 eV at most). Cells of twice the size moved 15 solution energies by 0.05 eV on average (1.4% of their size, and 0.19 eV at most). VASP in our DFT code's place moved 9 solution energies by 0.01 eV on average (0.3% of their size, and 0.03 eV at most).", "host": {"name": "TaSi₂", "structure": "CrSi₂ type", "space_group": "P6_222 (180)", "r²SCAN lattice constants, Å": [4.777, 4.777, 6.556], "r²SCAN bulk modulus, GPa": 196, "supercell": "162 sites, at least 13.11 Å from their images", "formation energy, eV per atom": {"r²SCAN": -0.46, "PBEsol": -0.58, "RPBE": -0.44, "optB86b-vdW": -0.45}, "r²SCAN mean Bader charges, e": {"Ta": 0.94, "Si": -0.47}, "r²SCAN chemical potentials, in eV from the pure elements'": {"Ta-rich": {"Ta": 0.0, "Si": -0.69}, "Si-rich": {"Ta": -1.38, "Si": 0.0}}}, "sites": {"on the Ta site": {"solution energy, eV": {"against pure Ta": {"r²SCAN": 4.76, "PBEsol": 4.37, "RPBE": 4.42, "optB86b-vdW": 4.32}, "Ta-rich": {"r²SCAN": 4.76, "PBEsol": 4.37, "RPBE": 4.42, "optB86b-vdW": 4.32}, "Si-rich": {"r²SCAN": 3.39, "PBEsol": 2.62, "RPBE": 3.08, "optB86b-vdW": 2.96}}, "agreement": "r²SCAN, PBEsol, RPBE and optB86b-vdW put its value against pure Ta from 4.32 to 4.76 eV, a spread of 9% of r²SCAN's value.", "in r²SCAN": {"guest's nearest atoms' distances, Å": {"Si": [2.67, 2.67, 2.67, 2.67, 2.82, 2.82, 2.82, 2.82, 2.94, 2.95], "Ta": [3.24, 3.24, 3.24, 3.24]}, "guest's Bader charge, e": 0.32, "guest's Bader volume, Å³": 14.9, "guest's moment, μB": 0.0, "relaxation volume, Å³": 6.7, "those distances in the perfect crystal, Å": {"Si": [2.6, 2.6, 2.6, 2.6, 2.72, 2.72, 2.72, 2.72, 2.83, 2.83], "Ta": [3.24, 3.24, 3.24, 3.24]}, "guest's distance from the site, Å": 0.0, "largest move of a host atom, Å": 0.12, "strain energy of the fixed cell, eV": 0.01, "atoms around the guest (x y z from it, Å)": "Si -1.23 -0.67 2.28; Si 1.23 -0.67 -2.28; Si -1.23 0.67 -2.28; Si 1.23 0.67 2.28; Si 2.47 -1.37 0.04; Si -2.47 1.37 0.04; Si -2.47 -1.37 -0.04; Si 2.47 1.37 -0.04; Si 0.00 -2.94 0.00; Si 0.00 2.95 0.00; Ta -1.18 -2.06 -2.20; Ta 1.19 -2.06 2.20; Ta 1.18 2.07 -2.20; Ta -1.18 2.07 2.20"}}, "on the Si site": {"solution energy, eV": {"against pure Si": {"r²SCAN": 2.14, "PBEsol": 2.18, "RPBE": 2.14, "optB86b-vdW": 1.99}, "Ta-rich": {"r²SCAN": 1.45, "PBEsol": 1.3, "RPBE": 1.47, "optB86b-vdW": 1.31}, "Si-rich": {"r²SCAN": 2.14, "PBEsol": 2.18, "RPBE": 2.14, "optB86b-vdW": 1.99}}, "agreement": "r²SCAN, PBEsol, RPBE and optB86b-vdW put its value against pure Si from 1.99 to 2.18 eV, a spread of 9% of r²SCAN's value.", "in r²SCAN": {"guest's nearest atoms' distances, Å": {"Si": [2.62, 2.62, 2.74, 2.77, 2.77, 3.17, 3.17, 3.24, 3.25], "Ta": [2.71, 2.71, 2.84, 2.84, 2.86]}, "guest's Bader charge, e": -0.17, "guest's Bader volume, Å³": 15.3, "guest's moment, μB": 0.0, "relaxation volume, Å³": 8.8, "those distances in the perfect crystal, Å": {"Si": [2.55, 2.55, 2.62, 2.83, 2.83, 3.15, 3.15], "Ta": [2.6, 2.6, 2.72, 2.72, 2.83]}, "guest's distance from the site, Å": 0.07, "largest move of a host atom, Å": 0.13, "strain energy of the fixed cell, eV": 0.02, "atoms around the guest (x y z from it, Å)": "Si -0.08 -1.39 -2.22; Si -1.24 0.63 2.23; Ta -0.02 1.44 -2.30; Ta 1.23 -0.74 2.30; Si -2.37 -1.37 0.00; Si 2.43 -1.33 0.02; Si 0.07 2.77 -0.02; Ta -2.46 1.41 0.01; Ta -0.02 -2.84 -0.01; Ta 2.48 1.43 0.00; Si -2.32 -0.04 -2.16; Si -1.19 -1.98 2.17; Si 2.41 -0.02 -2.17; Si 1.19 2.10 2.18"}}, "added, as an interstitial": {"solution energy, eV": {"r²SCAN": 6.23, "PBEsol": 6.13, "RPBE": 6.1, "optB86b-vdW": 5.94}, "agreement": "r²SCAN, PBEsol, RPBE and optB86b-vdW put it from 5.94 to 6.23 eV, a spread of 5% of r²SCAN's value.", "in r²SCAN": {"form": "The guest is on a site of Si, 0.06 Å from its centre. An atom of Si (3.6 Å from the guest) lies off the sites, 2.21 Å from an atom of Si.", "guest's nearest atoms' distances, Å": {"Si": [2.52, 2.59, 2.74, 2.77, 2.85, 3.18, 3.24], "Ta": [2.72, 2.73, 2.81, 2.88, 2.89]}, "guest's moment, μB": 0.0, "relaxation volume, Å³": 26.3, "atoms around the guest (x y z from it, Å)": "Si 1.07 -1.08 2.01; Si 0.06 1.34 -2.21; Ta 0.02 -1.49 -2.27; Ta -1.27 0.67 2.32; Si 2.43 1.27 -0.06; Si -2.45 1.28 0.04; Ta -0.02 2.81 -0.04; Si -0.09 -2.84 -0.02; Ta 2.49 -1.45 -0.02; Ta -2.48 -1.48 0.02; Si 2.31 -0.02 -2.18; Si -2.42 -0.03 -2.15; Si -1.24 -2.19 2.21; Si 1.48 2.35 1.88", "strain energy of the fixed cell, eV": 0.18}}}, "compared": {"Ta-rich": {"lowest of these sites": {"r²SCAN": "Si site", "PBEsol": "Si site", "RPBE": "Si site", "optB86b-vdW": "Si site"}, "each route's highest saddle over the guest on its lowest site, eV": {"as an interstitial": {"r²SCAN": 6.06, "PBEsol": 5.97, "RPBE": 5.79, "optB86b-vdW": 5.8}, "by Si vacancies": {"r²SCAN": 2.11, "PBEsol": 2.26, "RPBE": 1.94, "optB86b-vdW": 2.09}}, "lowest of these routes": {"r²SCAN": "by Si vacancies", "PBEsol": "by Si vacancies", "RPBE": "by Si vacancies", "optB86b-vdW": "by Si vacancies"}}, "Si-rich": {"lowest of these sites": {"r²SCAN": "Si site", "PBEsol": "Si site", "RPBE": "Si site", "optB86b-vdW": "Si site"}, "each route's highest saddle over the guest on its lowest site, eV": {"as an interstitial": {"r²SCAN": 5.37, "PBEsol": 5.1, "RPBE": 5.12, "optB86b-vdW": 5.12}, "by Si vacancies": {"r²SCAN": 2.8, "PBEsol": 3.13, "RPBE": 2.61, "optB86b-vdW": 2.77}}, "lowest of these routes": {"r²SCAN": "by Si vacancies", "PBEsol": "by Si vacancies", "RPBE": "by Si vacancies", "optB86b-vdW": "by Si vacancies"}}}, "run_times": ["r²SCAN relaxation of the perfect supercell, in our DFT code (162 atoms): 145 s on 16 vCPUs (AMD EPYC).", "r²SCAN single points at the full cutoff, on the fine mesh with a search for lower electronic states, and on the coarse mesh, in our DFT code (162 atoms): 557 s on 32 vCPUs (AMD EPYC).", "single points in PBEsol, RPBE, optB86b-vdW, in our DFT code (162 atoms): 196 s on 8 vCPUs (AMD EPYC).", "relaxations of a reference crystal or molecule in each functional, in our DFT code, 8 runs (1 to 9 atoms): 5 to 43 s each on 8 vCPUs (AMD EPYC, AMD EPYC 9755, Intel Xeon 6975P-C).", "a search for single sites' forms with the learned potential PET-OMat-S 1.0, which only proposes structures, 2 runs (162 atoms): 49 to 57 s each on 4 vCPUs (Intel Xeon).", "r²SCAN relaxations of one site, in our DFT code, 2 runs (162 atoms): 130 to 144 s each on 8 vCPUs (AMD EPYC 9755).", "r²SCAN single points at the full cutoff, on the fine mesh with a search for lower electronic states, and on the coarse mesh, in our DFT code, 6 runs (162 to 163 atoms): 32 to 54 s each on one H100.", "single points in PBEsol, RPBE, optB86b-vdW, in our DFT code, 3 runs (162 to 163 atoms): 11 to 25 s each on one H100.", "a search for forms and paths with the learned potential PET-OMat-S 1.0, which only proposes structures (163 atoms): 1,203 s on 8 vCPUs (Intel Xeon).", "a stretch of the search for the lowest path, which is many r²SCAN relaxations and elastic bands, in our DFT code (163 atoms): 445 s on one H100."]}